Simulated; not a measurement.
{"formula": "YC2", "space_group": "I4/mmm", "property": "surface energy and work function", "of": {"face": "(1 1 0)", "termination": "YC2, with YC2 at 2.60 Å beneath it as cut"}, "method": {"name": "r²SCAN on a slab", "program": "dft", "known_error": "In our r²SCAN tests, work functions were 0.2 eV too low on average and up to 0.7 (37 faces of 16 crystals), and five elements' mean surface energies within 21% of measurement; compounds' are untested."}, "notes": ["The surface stress is rough: in our test on one face of a metal, it went from 0.8 to 1.9 N/m with the mesh and the thickness.", "The cut breaks 24.9 Y–C (2.68 Å) and 12.4 Y–Y (3.68 Å) bonds per nm², for the two new faces together.", "The slab is bare and stoichiometric. A learned potential (PET-OMat) chose its cut and starting positions, from which r²SCAN relaxed it. A reconstruction may have been missed, and no other thickness was tried.", "The remaining notes are on the crystal's structure and ground state.", "A real form can lie above another if it is made at high pressure or temperature. DFT can also misrank two forms, as r²SCAN puts rutile above anatase, and hcp Co above bcc."], "caution": "The crystal's structure or ground state is in some doubt; see the notes after the results.", "structure": {"cell": {"a": 3.676, "c": 6.186}, "sites": [["Y", "2a", 0, 0, 0], ["C", "4e", 0, 0, 0.3955]], "relaxed_in": "r²SCAN", "starting_structure": "a measured one from the Crystallography Open Database", "slab": {"atoms": 18, "thickness_A": 15.6, "surface_cell": {"a": 4.04, "b": 4.04, "gamma": 99.9}}}, "values": {"surface_energy_J_per_m2": 0.77, "work_function_eV": 2.4, "tensile_surface_stress_averaged_over_directions_N_per_m": 1.4, "outer_atoms_move_out_from_slab_middle_A": {"Y": -0.15, "C": 0.07}}, "ground_state": {"method": "r²SCAN", "program": "dft", "energy_above_hull_meV_per_atom": 53, "magnetic_order": "none"}, "notes_on_the_results": {"notes": ["The remaining notes are on the crystal's structure and ground state.", "Another structure of this formula, one from OQMD in space group C2/m, lies 20 meV per atom below the crystal."]}, "run_times": {"this_property": ["The learned potential PET-OMat, screening and relaxations of candidate slabs, 3 runs (at most 112 atoms): from 29 s (1 face) to 3.0 min (13 faces) on 16 vCPUs, summing to 4.4 min.", "r²SCAN relaxation in a fixed cell, 3 runs (cell with vacuum): from 13 s (15 atoms, 100 k-points, 5 steps) to 74 s (30 atoms, 54 k-points, 6 steps) on 16 vCPUs, summing to 2.0 min.", "r²SCAN single point, 3 runs: from 7 s (18 atoms, 196 k-points, cell with vacuum) to 67 s (30 atoms, 126 k-points, cell with vacuum) on 16 vCPUs, summing to 85 s.", "r²SCAN single point, 3 runs: from 8 s (3 atoms, 4,900 k-points) to 9 s (3 atoms, 4,725 k-points) on 4 vCPUs (AMD EPYC), summing to 25 s.", "Together these used 2.1 vCPU-hours.", "These runs were for 3 cuts of its faces together."]}}